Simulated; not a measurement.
{"formula": "Zn5Al", "space_group": "C2/m", "property": "orbital make-up of the electronic states", "method": {"name": "r²SCAN, with Löwdin's projections of the states", "program": "our DFT code", "known_error": "In our tests on 61 crystals, our DFT code and VASP agreed within 0.05 eV on a centre and 1 point on a share nine times in ten, but another choice of orbitals often changes a share by 10 to 60% of itself, and typically moves a centre by 0.1 eV, or by 0.3 for an early metal's d and 0.7 for a metal's p."}, "notes": ["Our DFT code projects the states on free atoms' orbitals, made orthogonal by Löwdin's method, and our own script averages over energy, so counts and shares are approximate.", "A shell's centre is the mean energy of the middle 80% of its filled states, over all its element's atoms, and its marks are the means around their 10% and 90% points. Its count includes its share of the bonds, so a formally empty shell has one too.", "In our tests against measurement (in arXiv:1505.05245 and arXiv:2007.11150), r²SCAN put the d states of Zn and Cd 1.6 to 3.2 eV too high.", "Energies are from the Fermi level, and states are counted down to −17 eV. A shell may have gaps between its marks, so its centre is a mean and needn't be a level. Weight in a distant band can pull a mark far out, and the centre too.", "Densities of states are of both spins, and are converged to about 5%, except beside narrow peaks and in dips. Those at the Fermi level are averaged over about 0.1 eV, so beside a steep edge they take in its tail."], "caution": "Some of these results are doubtful; see the notes after them.", "structure": {"cell": {"a": 8.99, "b": 2.761, "c": 7.779, "beta": 114.21}, "sites": [["Zn", "2a", 0, 0, 0], ["Zn", "4i", 0.3325, 0, 0.6696], ["Zn", "4i", 0.334, 0, 0.1647], ["Al", "2c", 0, 0, 0.5]], "relaxed_in": "r²SCAN", "starting_structure": "a calculated one from the Alexandria database"}, "values": {"filled_shells": {"Zn 3d": {"electrons_per_atom": 10.0, "centre_eV": -7.91, "lower_mark_eV": -8.5, "upper_mark_eV": -7.4}, "Al 3p": {"electrons_per_atom": 3.1, "centre_eV": -4.5, "lower_mark_eV": -8.8, "upper_mark_eV": -1.0}}, "states_at_the_fermi_level_per_eV_per_atom": 0.28, "mean_states_per_eV_per_atom_in_ranges_from_the_fermi_level": {"−1.5 to 0 eV": 0.29, "−0.3 to 0 eV": 0.27, "0 to 0.3 eV": 0.28, "0 to 1.5 eV": 0.27}, "shares_at_the_fermi_level_percent": {"Al 3p": 18, "Zn 3d": 3, "the rest": 79}, "states_at_the_fermi_level_per_eV_per_atom_of_its_element": {"Zn 3d": 0.01, "Al 3p": 0.3}}, "ground_state": {"method": "r²SCAN", "program": "our DFT code", "energy_above_hull_meV_per_atom": 34, "magnetic_order": "none"}, "notes_on_the_results": {"notes": ["Within 1.5 eV of the Fermi level the density of states, per eV and atom and averaged over about 0.1 eV, is highest (0.32) at −0.95 eV. Within 1.5 eV of the Fermi level it is lowest (0.26) at +1.30 eV.", "The rest of the states lies in shells that aren't named, such as most elements' outer s, or in no orbital, as between the atoms. At the Fermi level it is so large that the named shells are a poor description. Most metals' empty p shells aren't projected on, so their neighbours' counts and shares take in part of that weight."]}, "run_times": {"this_property": ["Our DFT code, r²SCAN single point with density of states (6 atoms, 14×14×14 k-mesh, 25×25×25 k-mesh for the density of states): 58 s on 16 vCPUs (AMD EPYC)."]}}